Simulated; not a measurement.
{"formula": "NaBaBS3", "space_group": "C2/m", "property": "spin–orbit splittings at the band edges", "method": {"name": "r²SCAN with spin–orbit coupling", "program": "dft", "known_error": "In our tests on 11 semiconductors with no atom heavier than tellurium, r²SCAN's split-off energies were typically 5% under the measured ones (in Carrier and Wei, arXiv:cond-mat/0403409), while its gaps are usually too narrow, and its spin splittings have had only one test against measurement (Sakano et al., arXiv:1205.3005)."}, "notes": ["The bands, and so the gap, were made self-consistent with spin–orbit coupling, with no atom moved.", "The crystal has an inversion, which with time reversal keeps every level twofold, so no band's spins are split.", "Coordinates of k are in the reciprocal axes of the conventional cell.", "The remaining notes are on the crystal's structure and ground state.", "The gap in r²SCAN is typically 20 to 30% too narrow, by our tests."], "structure": {"cell": {"a": 11.573, "b": 6.745, "c": 7.304, "beta": 103.67}, "sites": [["Na", "2a", 0, 0, 0], ["Na", "2c", 0, 0, 0.5], ["Ba", "4i", 0.3354, 0, 0.2721], ["B", "4i", 0.3324, 0, 0.748], ["S", "4i", 0.1958, 0, 0.8308], ["S", "8j", 0.1, 0.2692, 0.2994]], "relaxed_in": "r²SCAN", "starting_structure": "a calculated one from the Open Quantum Materials Database"}, "values": {"r²SCAN_gap_without_the_coupling_eV": 2.6, "r²SCAN_gap_with_the_coupling_eV": 2.6, "valence_top_at": "near k = (0.07, 0, −0.06)", "conduction_bottom_at": "zone-boundary point k = (1, 0, −0.5)", "valence_spin_splitting_meV": 0, "valence_spin_splitting_coefficient_α_eV_Å": 0, "conduction_spin_splitting_meV": 0, "conduction_spin_splitting_coefficient_α_eV_Å": 0}, "ground_state": {"method": "r²SCAN", "program": "dft", "energy_above_hull_meV_per_atom": 0, "magnetic_order": "none"}, "notes_on_the_results": {"notes": ["Without the coupling, neither edge is a threefold level that lies clear of the other bands, so no split-off energy is given."]}, "run_times": {"this_property": ["r²SCAN+SOC single point with band energies (12 atoms, 36 k-points, with a search for the band edges over many further k-points): 15 s on 16 vCPUs (AMD EPYC)."]}}